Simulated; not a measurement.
{"formula": "C16H28CoN10O10", "space_group": "P-1", "property": "relaxed structure and formation energy", "method": {"name": "r²SCAN+rVV10", "program": "dft", "known_error": "On molecular and organic crystals with hydrogen in our tests, none with a Hubbard U, it put 14 formation energies 0.1 eV per atom below their measured enthalpies, and made volumes 5% too small, on average. Its competing phases and elements may have used any of our builds. Put on one zero, their energies agreed within 0.13 meV per atom in nine of ten, but about one magnetic run in fifty ended in another state."}, "notes": ["The hull is built from a list of measured and predicted phases of these elements, in the same method. Most of those were relaxed by a learned potential and then loosely by DFT, which in a few left the potential's cell as it was.", "In our tests the cohesive energies of 22 transition metals missed by 0.4 eV per atom on average, and a compound carries its elements' errors in proportion.", "The formation energy leaves out zero-point energy, which matters with so much hydrogen.", "The cohesive energy is relative to free atoms, and not to free molecules.", "An organic compound can lie far above the hull and still keep, since its bonds change only over high barriers.", "The groups are judged by their atoms' distances, and leave out bonds to metals.", "A label such as C1 counts that element's sites, in the structure's order.", "The formation energy is relative to ferromagnetic fcc Co (lower in r²SCAN+rVV10 than its usual form), graphite, O₂ molecules, N₂ molecules and H₂ molecules.", "Our list of phases has no other structure of this formula, so none was compared.", "Without a U, the gap in r²SCAN+rVV10 of a compound with moments on an open d shell can be several times too narrow.", "r²SCAN+rVV10 can choose the wrong magnetic order, or give one to a crystal that really has none."], "caution": "Some of these results are doubtful; see the notes after them.", "structure": {"cell": {"a": 7.48, "b": 8.971, "c": 9.062, "alpha": 95.72, "beta": 107.04, "gamma": 95.85}, "sites": [["Co", "1a", 0, 0, 0], ["C", "2i", 0.0702, 0.8582, 0.3107], ["C", "2i", 0.1411, 0.7916, 0.5823], ["C", "2i", 0.246, 0.0735, 0.3506], ["C", "2i", 0.2566, 0.6649, 0.5982], ["C", "2i", 0.2755, 0.0234, 0.4924], ["C", "2i", 0.4016, 0.6377, 0.7224], ["C", "2i", 0.435, 0.3138, 0.8609], ["C", "2i", 0.4512, 0.6012, 0.228], ["O", "2i", 0.0098, 0.5441, 0.8179], ["O", "2i", 0.1108, 0.2268, 0.057], ["O", "2i", 0.247, 0.9578, 0.9468], ["O", "2i", 0.3083, 0.3762, 0.8972], ["O", "2i", 0.4776, 0.1861, 0.892], ["N", "2i", 0.1173, 0.9696, 0.2377], ["N", "2i", 0.1629, 0.8866, 0.465], ["N", "2i", 0.2128, 0.5412, 0.4886], ["N", "2i", 0.3209, 0.4396, 0.5381], ["N", "2i", 0.4365, 0.498, 0.6796], ["H", "2i", 0.0294, 0.2421, 0.7421], ["H", "2i", -0.0078, 0.7447, 0.55], ["H", "2i", 0.0497, 0.3052, 0.1015], ["H", "2i", 0.0577, 0.4894, 0.2933], ["H", "2i", 0.1291, 0.5038, 0.8415], ["H", "2i", 0.1804, 0.2776, 0.9951], ["H", "2i", 0.1755, 0.8633, 0.6939], ["H", "2i", 0.3042, 0.1781, 0.3232], ["H", "2i", 0.3313, 0.9016, 0.0178], ["H", "2i", 0.3264, 0.0468, 0.9333], ["H", "2i", 0.364, 0.0701, 0.6081], ["H", "2i", 0.3242, 0.5355, 0.1455], ["H", "2i", 0.4088, 0.6806, 0.306], ["H", "2i", 0.4765, 0.703, 0.834]], "relaxed_in": "r²SCAN+rVV10", "before_relaxation": {"source": "a measured one from the Crystallography Open Database", "space_group": "P-1", "cell": {"a": 7.77, "b": 9.041, "c": 9.246, "alpha": 94.47, "beta": 107.46, "gamma": 95.08}, "sites": [["Co", "1a", 0, 0, 0], ["C", "2i", 0.0728, 0.8661, 0.3135], ["C", "2i", 0.1461, 0.7949, 0.5805], ["C", "2i", 0.2446, 0.0716, 0.3453], ["C", "2i", 0.2573, 0.6671, 0.5972], ["C", "2i", 0.2762, 0.0205, 0.4843], ["C", "2i", 0.3921, 0.6351, 0.7204], ["C", "2i", 0.4268, 0.3093, 0.8597], ["C", "2i", 0.4647, 0.6037, 0.2267], ["O", "2i", 0.0096, 0.5457, 0.8142], ["O", "2i", 0.0959, 0.2283, 0.0464], ["O", "2i", 0.2464, 0.9648, 0.9558], ["O", "2i", 0.3007, 0.3665, 0.8897], ["O", "2i", 0.476, 0.1856, 0.8945], ["N", "2i", 0.1172, 0.9734, 0.237], ["N", "2i", 0.1654, 0.8899, 0.4624], ["N", "2i", 0.2165, 0.5483, 0.4885], ["N", "2i", 0.3197, 0.4441, 0.5392], ["N", "2i", 0.4267, 0.4978, 0.68], ["H", "2i", 0.0122, 0.2163, 0.7311], ["H", "2i", 0.0195, 0.7552, 0.5565], ["H", "2i", 0.039, 0.314, 0.095], ["H", "2i", 0.067, 0.489, 0.296], ["H", "2i", 0.114, 0.506, 0.842], ["H", "2i", 0.156, 0.265, 0.999], ["H", "2i", 0.1797, 0.8567, 0.6774], ["H", "2i", 0.3008, 0.1596, 0.3257], ["H", "2i", 0.312, 0.907, 0.005], ["H", "2i", 0.315, 0.037, 0.946], ["H", "2i", 0.3573, 0.0659, 0.576], ["H", "2i", 0.3568, 0.5481, 0.155], ["H", "2i", 0.4268, 0.6741, 0.292], ["H", "2i", 0.4411, 0.7058, 0.8079]]}}, "values": {"formation_energy_eV_per_atom": -0.411, "energy_above_hull_meV_per_atom": 192, "cohesive_energy_eV_per_atom": 4.57, "band_gap_eV": 1.88, "gap_is_direct": true, "least_direct_gap_eV": 1.88, "density_g_per_cm3": 1.68, "volume_Å3_per_atom": 8.81, "magnetic_order": "ferromagnetic", "kind_of_order_is_decided_in_this_method": false, "net_moment_μB_per_formula_unit": 3.0, "covalent_groups_of_non_metals_per_formula_unit": {"C8H8N5O2": 2, "H2O": 6}, "dimensions_of_bonding": 0, "is_polar": false, "nearest_neighbours_Å": {"O–H": 0.97, "C–H": 1.08, "C–O": 1.25, "N–N": 1.31, "C–N": 1.32, "Co–O": 2.07}, "neighbours": {"Co": "4 O (2 at 2.07 and 2 at 2.10 Å) and 2 N at 2.13 Å [CoO₄N₂ octahedron]", "C1": "1 H at 1.08 Å and 2 N at 1.32 and 1.35 Å (N–C–N 111°)", "C2 and C8": "2 H at 1.09 Å (107 to 108° apart), 1 N at 1.44 to 1.46 Å and 1 C at 1.49 to 1.53 Å (N–C–C 110 to 115°)", "C3, C5 and C6": "1 H at 1.08 Å, 1 C at 1.37 to 1.38 Å and 1 N at 1.35 to 1.38 Å (C–C–N 105 to 110°)", "C4": "1 N at 1.36 Å and 2 C at 1.38 and 1.49 Å", "C7": "2 O at 1.25 and 1.26 Å (125° apart) and 1 C at 1.53 Å", "O1": "2 H at 0.97 and 0.99 Å (107° apart)", "O2 and O3": "2 H at 0.98 to 0.99 Å (106 to 107° apart) and 1 Co at 2.07 to 2.10 Å", "O4 and O5": "1 C at 1.25 to 1.26 Å", "N1": "2 C at 1.32 and 1.38 Å (106° apart) and 1 Co at 2.13 Å", "N2": "3 C (1 at 1.35, 1 at 1.37 and 1 at 1.46 Å)", "N3": "1 N at 1.31 Å and 1 C at 1.36 Å (N–N–C 110°)", "N4": "2 N at 1.31 and 1.34 Å (107° apart)", "N5": "1 N at 1.34 Å and 2 C at 1.35 and 1.44 Å", "H1, H2, H7, H8, H11, H12, H13 and H14": "1 C at 1.08 to 1.09 Å", "H3, H6, H9 and H10": "1 O at 0.98 to 0.99 Å, facing 1 O at 1.64 to 1.74 Å (O–H···O 163 to 176°)", "H4": "1 O at 0.99 Å, facing 1 N at 1.79 Å (O–H···N 171°)", "H5": "1 O at 0.97 Å, facing 1 O at 1.84 Å (O–H···O 162°)"}, "lowest_mixture_of_other_formulas": [{"formula": "NH4CH2O2N", "space_group": "Ibam", "share_of_atoms": 0.761, "formation_energy_eV_per_atom": -0.731, "structure_is_from": "the Materials Project"}, {"formula": "C", "share_of_atoms": 0.169}, {"formula": "C3H6N6", "space_group": "P2_1/c", "share_of_atoms": 0.038, "formation_energy_eV_per_atom": -0.23}, {"formula": "Co3O4", "space_group": "Fd-3m", "share_of_atoms": 0.027, "formation_energy_eV_per_atom": -1.409, "structure_is_from": "the Materials Project"}, {"formula": "Co", "share_of_atoms": 0.004}], "energy_above_that_mixture_meV_per_atom": 192}, "measured": ["Measured at an unlisted temperature: a = 7.770 Å, b = 9.041 Å, c = 9.246 Å, α = 94.47°, β = 107.46° and γ = 95.08° (Yu et al., CrystEngComm, 2016; COD 7223920). The relaxed volume is 6.6% smaller. In the measured cell, the relaxed fractional coordinates put every atom but H within 0.13 Å of its measured place, and every H within 0.32 Å. A measured place of H is often rough, above all where it was found with X-rays, which hardly see H and put it too near the atom that it is bonded to."], "notes_on_the_results": {"notes": ["DFT reaches this structure both by itself and after a learned potential has taken the relaxation's first steps. No distortion of lower symmetry was looked for, except any that an order of spins or orbitals brings, so the crystal may be unstable against one.", "Its volume ends 7% smaller than in the measured structure from which it began. The calculation leaves out thermal and zero-point expansion.", "The strongest bonds, judged by their lengths, form separate CoC₁₆O₈N₁₀H₂₄ and H₂O groups, and the shortest contact between those is O–H at 1.64 Å. Between atoms other than H it is O–O at 2.61 Å.", "The magnetic order is undecided, since the lowest states are too close to rank with confidence. The spins lie 7.5 Å or more apart and hardly couple, so they would be paramagnetic at all but the lowest temperatures.", "The band gap is direct, at the zone-boundary point k = (0, 0.5, −0.5). Both edges of the gap belong to the minority spin. The valence bands are as high at the zone-boundary point k = (−0.5, 0.5, 0.5), to within 0.01 eV. Here k is in the reciprocal axes of the conventional cell."]}, "run_times": {"relaxation_and_ground_state": ["The learned potential PET-OMat, first guess at the structure, which DFT may not use (65 atoms): 42 s on 4 vCPUs (AMD EPYC).", "r²SCAN+rVV10 single point, 18 runs: from 10 s (65 atoms, 12 k-points, spin-polarised, light settings) to 1.7 min (65 atoms, 72 k-points, spin-polarised) on 16 vCPUs, summing to 7.7 min.", "r²SCAN+rVV10 relaxation, 7 runs (spin-polarised): from 36 s (65 atoms, 12 k-points, 11 steps) to 4.0 min (65 atoms, 72 k-points, 2 steps) on 16 vCPUs, summing to 15 min.", "r²SCAN+rVV10 single point with band energies, 2 runs (65 atoms, 72 k-points, spin-polarised): 51 s (bands at 39 k-points) and 3.0 min (bands at 78 k-points) on 16 vCPUs.", "Together these used 7.2 vCPU-hours."]}}